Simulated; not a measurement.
{"formula": "Y4SiCBi", "space_group": "Cmcm", "property": "electric field gradients and quadrupole couplings", "method": {"name": "r²SCAN", "program": "dft", "known_error": "In our tests on 74 crystals, 83 quadrupole couplings of various elements lay typically 10% from the measured ones, and within 25% four times in five, though small ones can be far off."}, "notes": ["The gradients are for atoms at rest. Vzz is the tensor's principal value of largest size. A coupling is the size of eQVzz/h, for the isotope's tabulated quadrupole moment Q (Stone, IAEA, INDC(NDS)-0833, 2021, and for Bi arXiv:2503.19488). A site's number counts its element's sites in the structure's order. The gradients are calculated with harder PAW data than usual, which can change the gradients at elements other than Bi by about a tenth.", "Spin–orbit coupling is left out, which can move the gradients at and beside Bi. In our tests it moved some heavy elements' by next to nothing, and Bi's in Bi₂Se₃ by over half."], "caution": "Some of these results are doubtful; see the notes after them.", "values": {"sites": {"Y1": {"Vzz_1e21_V_per_m2": -13.1, "asymmetry": 0.18}, "Y2": {"Vzz_1e21_V_per_m2": -13.0, "asymmetry": 0.22}, "Y3": {"Vzz_1e21_V_per_m2": -25.2, "asymmetry": 0.22}, "Si": {"Vzz_1e21_V_per_m2": -2.14, "asymmetry": 0.03}, "C": {"Vzz_1e21_V_per_m2": 0.89, "asymmetry": 0.05}, "Bi": {"Vzz_1e21_V_per_m2": -21.8, "asymmetry": 0.18, "Vzz_axis": "along b (towards a neighbouring Y)", "isotope": "209Bi", "quadrupole_coupling_size_MHz": 222, "highest_NQR_line_MHz": 36.9}}}, "structure": {"cell": {"a": 6.725, "b": 15.51, "c": 6.744}, "sites": [["Y", "4c", 0, 0.0819, 0.25], ["Y", "4c", 0, 0.4056, 0.25], ["Y", "8d", 0.25, 0.25, 0], ["Si", "4c", 0, 0.8852, 0.25], ["C", "4c", 0, 0.2471, 0.25], ["Bi", "4c", 0, 0.6047, 0.25]], "relaxed_in": "r²SCAN", "starting_structure": "a calculated one from the Alexandria database"}, "ground_state": {"method": "r²SCAN", "program": "dft", "energy_above_hull_meV_per_atom": 41, "magnetic_order": "none"}, "notes_on_the_results": {"notes": ["By Löwdin's projections, Bi's p orbital along the axis of Vzz holds 1.34 electrons, and the two across it 1.30 each on average. These counts move charge from anions to cations, so they compare only between sites with like neighbours, and to about 0.03 electron. In our tests an imbalance of under 0.2 electron followed the gradient poorly.", "At Y1, Y2, Y3, Si and C, a coarser mesh of k-points may change the gradient by up to a quarter, or by 0.04 × 10²¹ V/m² where it is small."]}, "run_times": {"this_property": ["r²SCAN single point with electric field gradients, 2 runs (14 atoms, 800 eV cutoff): 27 s (288 k-points) and 29 s (560 k-points) on 16 vCPUs (AMD EPYC).", "r²SCAN single point (14 atoms, 288 k-points): 19 s on 16 vCPUs (AMD EPYC).", "Together these used 20 vCPU-minutes."]}}